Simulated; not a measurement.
{"material": "amorphous SiO₂/largely crystalline HfO₂ with an oxide layer of 50% Ba and 50% Y", "family": "dipole layers between amorphous silica and largely crystalline hafnia", "design": {"dopant": "Y", "codopant": "Ba", "share": 50}, "added_cations_1e14_per_cm2": {"Ba": 3.63, "Y": 3.63}, "method": "Learned potentials made this structure. NEP89 quenched the two films, and PET-MAD relaxed them, and then, with every mass set to 25 u, melted the middle of the stack at 5000 K, held it at 3200 K for 4.5 ps, cooled it to 1400 K in 9 ps and then to 100 K, and relaxed it. r²SCAN at 500 eV (PAW, Γ point, dipole correction) then relaxed it for up to 12 steps, towards 0.12 eV/Å. Atoms tagged 0 stayed where the potentials put them, and those tagged 2 moved as one body. The undoped stacks' and crystalline oxides' values were calculated beforehand in the DFT code, with the same PAW files. A threshold shift is the vacuum step of a blank, which is the same stack with a layer of HfO₂, less this stack's.", "check_against_measurements": "This method missed its check: for six elements, differences between mean shifts were 0.32 V off, where 0.25 was allowed and predicting no change gives 0.44. That supports a large change's direction, and not its size. The other quantities are unchecked. No measured shift was compared for Ba. Measured with Y alone, in other stacks: −0.14 V for 0.1 nm of its oxide, and −0.22 V for 0.7 nm (Zheng et al., IEEE Transactions on Electron Devices, 2022).", "limits": "There is no silicon channel, gate metal or fixed charge, and the layer was put at the interface by hand. The potentials have no explicit long-range electrostatics. PET-MAD's energies favour large dipoles more than r²SCAN's do, so it probably exaggerates differences between layers. The slab's free faces can set its gap. The melt's height is fixed by an assumed volume for each oxide, which the added thickness mostly repeats.", "note": "This is one small glass. Its step scatters from glass to glass by 0.6 to 1.2 V, depending on the layer, so only the mean of many is a prediction. A state's shares are as the DFT code divides it among the atoms, and another division would give other shares.", "zero_of_the_shifts": "The blank only adds HfO₂ to HfO₂, which should shift nothing, yet its vacuum step lies 0.26 ± 0.05 V from that of the stack with no layer, for an unknown cause. So the zero of these shifts is unsure by about that much, and those from the blank were mostly more negative than the measured ones.", "threshold_shift_of_all_cells_V": {"mean": -1.091, "standard_error": 0.063, "cells": 128, "mean_from_the_stack_with_no_layer": -0.827}, "r2SCAN": {"vacuum_step_hafnia_less_silica_eV": -0.003, "slab_gap_eV": 4.035, "highest_filled_state_shares": {"O": 0.95, "Si": 0.0, "Hf": 0.05, "Ba": 0.0, "Y": 0.0}, "lowest_empty_state_shares": {"O": 0.7, "Si": 0.23, "Hf": 0.01, "Ba": 0.03, "Y": 0.03}, "threshold_shift_V": -0.995, "largest_force_left_eV_per_angstrom": 0.097, "dopants": {"Ba": {"effective_coordination_number": 5.59, "oxygen_bond_angstrom": 2.727, "share_of_its_oxygens_on_Si": 0.5, "share_of_its_oxygens_on_Hf": 0.6}, "Y": {"effective_coordination_number": 5.18, "oxygen_bond_angstrom": 2.282, "share_of_its_oxygens_on_Si": 0.5, "share_of_its_oxygens_on_Hf": 0.56}}, "Si_O_Si_bridges": 43, "oxygens_on_one_Si": 10, "O_O_bonds": 0}, "structure_from_the_learned_potentials": {"cell_angstrom": [10.5, 10.5, 30.0], "elements": "O O Si Si Si Si O Si O O O Si O O O O O O O O Si Si Si Si O O O O O O O Si O O O O O O Si O Si O O O Si Si Si Si O O Si Si Si O O O Si O O O O O O Si Si Si O O O O O O Hf O O O Hf O Hf O O Hf Hf O Hf O O O O Hf O Hf Hf O O O O O O O O O O O O O O O O Hf O O Hf Hf O Hf O O O O Hf Hf Hf O Hf Hf Hf Hf O O O O O O Hf O O O O Hf Hf O O Hf Ba Ba O Y Ba O O Y O Y Y O O O Ba O O O", "tags": "010000111110011101010010010000100010011011011011111011111011000100110000112111222221222122211122112221212111111212222112121212211211222112112121111111111111111111", "positions_angstrom": [[1.488, 1.186, 7.2], [3.459, 1.326, 10.224], [5.208, 3.607, 6.544], [2.001, 6.512, 8.765], [0.108, 1.765, 7.894], [2.524, 10.424, 6.974], [9.149, 2.87, 11.27], [0.224, 2.35, 13.807], [3.565, 3.202, 11.911], [2.462, 8.067, 14.668], [7.124, 0.466, 10.669], [10.142, 4.735, 8.194], [2.964, 9.984, 8.493], [8.007, 8.517, 11.094], [4.842, 9.726, 10.557], [9.976, 3.816, 14.049], [0.076, 7.246, 5.4], [8.334, 8.05, 13.764], [6.92, 10.474, 6.412], [5.202, 1.332, 12.209], [5.449, 0.636, 6.746], [6.545, 5.991, 6.686], [5.873, 5.963, 13.616], [3.738, 6.014, 6.409], [5.057, 3.62, 8.16], [6.124, 3.686, 10.494], [7.717, 6.801, 5.93], [5.443, 2.107, 6.067], [2.614, 6.814, 5.576], [1.752, 9.341, 6.042], [1.962, 7.062, 10.284], [5.653, 4.68, 9.224], [9.348, 0.839, 7.385], [1.266, 7.563, 7.769], [6.191, 7.104, 12.521], [9.539, 5.99, 7.374], [3.376, 6.123, 7.994], [6.406, 9.643, 12.816], [9.348, 4.522, 11.068], [9.103, 8.836, 6.515], [5.864, 0.0, 11.573], [0.382, 1.893, 9.493], [10.342, 3.314, 7.414], [1.354, 2.515, 14.961], [4.801, 4.172, 11.413], [9.23, 7.217, 6.33], [3.577, 1.549, 11.844], [7.306, 8.297, 12.578], [4.456, 5.283, 10.256], [9.152, 4.622, 9.47], [10.192, 1.658, 10.934], [4.172, 0.146, 9.371], [2.9, 6.589, 14.219], [8.292, 5.187, 12.034], [0.312, 5.245, 11.562], [4.534, 6.358, 14.51], [1.367, 6.548, 11.714], [7.96, 9.428, 8.61], [9.594, 0.134, 10.725], [9.733, 1.13, 14.186], [6.523, 4.466, 6.118], [3.907, 4.44, 5.981], [3.986, 0.092, 6.226], [8.221, 9.856, 10.196], [1.427, 7.761, 6.152], [8.323, 10.082, 7.183], [5.399, 4.581, 12.869], [7.096, 5.568, 14.572], [5.176, 6.732, 6.219], [1.083, 5.178, 8.805], [6.45, 5.825, 8.336], [5.37, 0.556, 8.366], [7.438, 1.512, 20.415], [2.035, 5.504, 15.029], [7.554, 4.207, 22.777], [10.484, 0.835, 18.56], [6.066, 1.636, 17.293], [9.258, 5.456, 20.841], [7.554, 7.988, 24.156], [0.559, 6.741, 22.575], [4.054, 4.213, 22.787], [5.804, 5.324, 23.061], [4.052, 7.991, 24.162], [3.696, 3.255, 19.597], [5.804, 0.08, 23.069], [0.554, 4.212, 22.787], [9.304, 1.442, 24.549], [7.668, 0.359, 18.687], [2.303, 1.447, 24.556], [4.054, 2.743, 24.18], [5.804, 1.444, 24.547], [0.83, 7.231, 20.306], [7.533, 6.773, 20.494], [2.1, 3.898, 17.17], [2.304, 9.139, 24.593], [2.304, 3.892, 24.6], [0.647, 8.742, 18.839], [9.032, 8.969, 17.162], [9.3, 3.887, 24.598], [0.557, 9.466, 22.777], [4.046, 1.494, 22.594], [9.141, 7.989, 20.252], [2.302, 6.697, 24.54], [2.257, 5.635, 20.891], [7.552, 1.489, 22.591], [9.116, 2.698, 20.669], [7.537, 1.508, 15.931], [5.96, 7.894, 19.946], [7.49, 5.552, 18.843], [5.644, 4.194, 19.259], [5.452, 3.565, 17.331], [4.042, 6.742, 22.576], [0.522, 4.326, 16.004], [0.556, 7.989, 24.161], [5.806, 9.135, 24.588], [2.304, 0.085, 23.074], [7.554, 9.462, 22.77], [9.716, 3.654, 17.298], [4.64, 1.278, 16.026], [4.052, 9.466, 22.777], [9.3, 9.649, 19.124], [0.554, 2.742, 24.181], [4.246, 1.474, 20.484], [9.305, 6.692, 24.528], [0.405, 1.636, 20.425], [9.304, 5.323, 23.06], [2.304, 5.329, 23.065], [4.216, 7.026, 20.456], [5.843, 0.271, 21.038], [5.807, 3.889, 24.599], [5.8, 5.516, 20.97], [0.747, 3.443, 19.648], [5.802, 6.695, 24.527], [0.556, 1.494, 22.594], [7.554, 2.74, 24.177], [0.76, 9.845, 15.765], [9.324, 0.22, 20.923], [9.303, 9.132, 24.586], [0.866, 6.135, 18.591], [9.142, 4.098, 19.226], [9.305, 0.079, 23.07], [2.278, 0.814, 20.723], [7.552, 6.736, 22.573], [2.311, 4.608, 19.039], [3.87, 3.502, 15.244], [2.574, 0.616, 17.414], [7.406, 2.973, 18.87], [0.489, 7.887, 16.846], [7.268, 7.02, 16.7], [2.781, 0.55, 12.792], [4.14, 5.764, 18.872], [9.419, 0.678, 16.415], [0.663, 1.89, 12.24], [9.402, 6.154, 13.656], [1.311, 9.625, 13.696], [2.698, 6.223, 12.615], [2.6, 8.147, 20.406], [4.759, 0.835, 18.682], [7.444, 2.644, 13.643], [9.973, 6.174, 15.815], [5.839, 2.794, 20.735], [0.524, 7.64, 12.581]]}, "structure_after_r2SCAN": {"cell_angstrom": [10.5, 10.5, 30.0], "elements": "O O Si Si Si Si O Si O O O Si O O O O O O O O Si Si Si Si O O O O O O O Si O O O O O O Si O Si O O O Si Si Si Si O O Si Si Si O O O Si O O O O O O Si Si Si O O O O O O Hf O O O Hf O Hf O O Hf Hf O Hf O O O O Hf O Hf Hf O O O O O O O O O O O O O O O O Hf O O Hf Hf O Hf O O O O Hf Hf Hf O Hf Hf Hf Hf O O O O O O Hf O O O O Hf Hf O O Hf Ba Ba O Y Ba O O Y O Y Y O O O Ba O O O", "tags": "010000111110011101010010010000100010011011011011111011111011000100110000112111222221222122211122112221212111111212222112121212211211222112112121111111111111111111", "positions_angstrom": [[1.488, 1.186, 7.2], [3.497, 1.346, 10.206], [5.208, 3.607, 6.544], [2.001, 6.512, 8.765], [0.108, 1.765, 7.894], [2.524, 10.424, 6.974], [9.167, 2.76, 11.207], [0.527, 2.232, 13.612], [3.673, 3.164, 11.933], [2.633, 7.998, 14.493], [7.154, 0.408, 10.686], [10.142, 4.735, 8.194], [2.964, 9.984, 8.493], [8.114, 8.477, 11.059], [4.842, 9.692, 10.529], [10.127, 3.574, 13.972], [0.076, 7.246, 5.4], [8.463, 7.994, 13.71], [6.92, 10.474, 6.412], [5.235, 1.251, 12.198], [5.449, 0.636, 6.746], [6.545, 5.991, 6.686], [6.055, 5.897, 13.548], [3.738, 6.014, 6.409], [5.057, 3.62, 8.16], [6.18, 3.646, 10.43], [7.717, 6.801, 5.93], [5.443, 2.107, 6.067], [2.614, 6.814, 5.576], [1.752, 9.341, 6.042], [1.996, 6.989, 10.31], [5.653, 4.68, 9.224], [9.348, 0.839, 7.385], [1.266, 7.563, 7.769], [6.365, 7.005, 12.424], [9.539, 5.99, 7.374], [3.376, 6.123, 7.994], [6.454, 9.536, 12.779], [9.388, 4.416, 11.051], [9.103, 8.836, 6.515], [5.881, -0.086, 11.566], [0.443, 1.878, 9.445], [10.342, 3.314, 7.414], [1.784, 2.552, 14.566], [4.902, 4.113, 11.408], [9.23, 7.217, 6.33], [3.618, 1.513, 11.835], [7.425, 8.238, 12.54], [4.502, 5.263, 10.295], [9.151, 4.584, 9.46], [10.263, 1.611, 10.861], [4.172, 0.146, 9.371], [3.069, 6.501, 14.172], [8.344, 5.04, 12.046], [0.365, 5.095, 11.502], [4.703, 6.315, 14.381], [1.402, 6.387, 11.723], [7.96, 9.428, 8.61], [9.649, 0.098, 10.669], [10.262, 0.858, 14.003], [6.523, 4.466, 6.118], [3.907, 4.44, 5.981], [3.986, 0.092, 6.226], [8.262, 9.829, 10.187], [1.427, 7.761, 6.152], [8.323, 10.082, 7.183], [5.591, 4.499, 12.823], [7.24, 5.542, 14.558], [5.176, 6.732, 6.219], [1.083, 5.178, 8.805], [6.45, 5.825, 8.336], [5.37, 0.556, 8.366], [7.932, 0.965, 20.08], [2.342, 5.548, 15.25], [8.055, 3.645, 22.449], [11.01, 0.302, 18.324], [6.421, 1.246, 16.916], [9.759, 4.915, 20.523], [8.056, 7.426, 23.828], [1.06, 6.179, 22.247], [4.555, 3.651, 22.459], [6.306, 4.761, 22.732], [4.554, 7.429, 23.834], [4.18, 2.679, 19.225], [6.306, -0.483, 22.741], [1.056, 3.65, 22.458], [9.805, 0.88, 24.221], [8.245, -0.137, 18.344], [2.804, 0.885, 24.228], [4.555, 2.181, 23.852], [6.306, 0.882, 24.218], [1.29, 6.641, 19.997], [8.056, 6.219, 20.19], [2.497, 3.392, 16.89], [2.806, 8.577, 24.265], [2.805, 3.329, 24.271], [1.149, 8.158, 18.538], [9.476, 8.47, 16.938], [9.802, 3.325, 24.27], [1.058, 8.904, 22.448], [4.548, 0.932, 22.265], [9.644, 7.447, 19.982], [2.804, 6.134, 24.212], [2.756, 5.08, 20.574], [8.054, 0.927, 22.263], [9.589, 2.176, 20.34], [7.896, 1.041, 15.604], [6.474, 7.306, 19.496], [7.997, 5.014, 18.543], [6.15, 3.682, 18.973], [5.942, 3.193, 17.01], [4.543, 6.18, 22.248], [0.864, 4.041, 15.841], [1.057, 7.427, 23.833], [6.308, 8.573, 24.26], [2.806, -0.477, 22.746], [8.056, 8.9, 22.442], [10.176, 2.968, 16.984], [5.034, 1.095, 15.588], [4.554, 8.904, 22.448], [9.858, 9.102, 18.845], [1.055, 2.18, 23.853], [4.737, 0.891, 20.125], [9.807, 6.13, 24.2], [0.905, 1.108, 20.155], [9.805, 4.761, 22.732], [2.805, 4.767, 22.737], [4.701, 6.485, 20.134], [6.338, -0.29, 20.675], [6.308, 3.327, 24.271], [6.296, 4.988, 20.645], [1.243, 2.889, 19.35], [6.304, 6.133, 24.199], [1.057, 0.932, 22.266], [8.055, 2.178, 23.849], [1.023, 9.637, 15.644], [9.811, -0.308, 20.621], [9.804, 8.57, 24.258], [1.243, 5.503, 18.296], [9.624, 3.56, 18.914], [9.807, -0.483, 22.741], [2.779, 0.274, 20.403], [8.054, 6.174, 22.244], [2.791, 4.058, 18.757], [4.26, 3.433, 15.095], [2.926, 0.476, 16.995], [7.868, 2.438, 18.53], [0.966, 7.488, 16.5], [7.379, 6.98, 16.795], [2.803, 0.468, 12.709], [4.61, 5.234, 18.55], [9.768, 0.391, 16.343], [0.856, 1.952, 12.0], [9.412, 6.007, 13.693], [1.327, 9.526, 13.556], [2.7, 5.971, 12.644], [3.078, 7.564, 20.094], [5.204, 0.3, 18.259], [7.636, 2.398, 13.548], [10.221, 5.804, 15.692], [6.311, 2.237, 20.397], [0.564, 7.467, 12.59]]}, "run_times": ["melt and quench of 2 cells with the learned potential PET-MAD, 64 runs (162 atoms): 2,029 to 4,530 s each on 4 vCPUs (AMD EPYC, Intel Xeon).", "r²SCAN relaxation, 128 runs (162 atoms): 105 to 1,453 s each on 16 vCPUs (AMD EPYC, Intel Xeon).", "HSE06 single point, 4 runs (162 atoms): 361 to 460 s each on 16 vCPUs (AMD EPYC)."]}